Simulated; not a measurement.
{"property": "capture of carriers at a defect's level", "host": "wurtzite GaN", "formula": "GaN", "space_group": "P6_3mc", "defect": "Be on a site of Ga next to Mg on a site of Ga", "symbol": "Be_Ga–Mg_Ga", "level": "(0/-1)", "series": ["Capture at the levels of Be_Ga–Mg_Ga in wurtzite GaN", "Capture at the (0/-1) level of Be_Ga in wurtzite GaN, alone and with a neighbouring defect", "Capture at the (0/-1) level of Mg_Ga in wurtzite GaN, alone and with a neighbouring defect"], "method": "Every value is calculated by DFT, and not measured, in our plane-wave PAW DFT code. Each is under its method's name: the screened hybrid HSE06; DD-r²SCAN, which is r²SCAN with a share of 1/ε∞ = 0.184 of unscreened exact exchange; the middle-range hybrid HISS; or plain r²SCAN, whose gap is too narrow. The cell has 156 sites, on r²SCAN's lattice, with one mean-value k-point and smooth cutoffs centred on 480 eV (HSE06 and HISS) and 510 eV (DD-r²SCAN and r²SCAN). Each charge's start came from a search of many sites, shapes and spins in r²SCAN and HSE06, on an earlier build. HSE06 relaxed those starts. To find two states that a downhill path joins, one charge's structure is then given the other charge and relaxed. Each method relaxed both states at those spins, and followed each along the line through the minima, with closed shells kept unpolarised. Lower electronic states were searched for at both minima's structures, and not at the other points. The points take a looser SCF tolerance than the default, which moved a test's energy by under 0.2 meV. Where the carrier leaves its orbital on the defect, the difference of the two curves is extended as a straight line. Levels have Kumagai and Oba's correction (Phys. Rev. B 89, 195205), and count from that method's own band edges. The ions beyond the cell are added, as a second vibration that a point charge displaces, to the relaxation energies, Huang–Rhys factors, light, barriers and cross-sections. Cross-sections follow Alkauskas, Yan and Van de Walle (Phys. Rev. B 90, 075202), on each method's anharmonic curves. All take HSE06's electron–phonon coupling with the bands within 26 meV of the edge, uncorrected for the cell's charge, and a point charge's Sommerfeld factor at HSE06's harmonic mean mass. That analysis is by our own code. There is no spin–orbit coupling, dispersion term, vibrational entropy or narrowing of the gap by vibrations.", "lab_check": {"result": "This kind missed most of the marks that were set before it was compared with measurements. Only its levels passed. The figures are HSE06's, mostly for Si, Ge and GaN, and no gate oxide or silicon nitride was checked.", "levels": "Passed in HSE06 and DD-r²SCAN, and missed in the other two. 55 of 57 were found, and missed by 0.13 eV on average (10% of the gap), and by up to 0.67. DD-r²SCAN's missed by 0.13, HISS's by 0.18 and r²SCAN's by 0.28. Differences within a host missed by 0.14 eV, which is 90% of their mean size, though those over 0.2 eV had the right sign in 93% of pairs. The only three in oxides (Ga₂O₃ and ZnO) were all about 0.4 eV too shallow (34 to 71% of their depth). HSE06's gaps of GaN and AlN are 8% too narrow, and the other hybrids' 5 to 16% too wide. Oxides' gaps may be further off.", "relaxation_energies": "Missed. 20 were too large by 0.17 eV on average (53% of the measured mean), as an offset and not a factor, and the other hybrids' were larger still. In GaN about 0.07 eV of that comes from how the measured ones are defined. Changes within a host were good to 28%, and those over 0.1 eV had the right sign in 96% of pairs. Ten phonon energies were 37% too low, largely as they leave out the ions beyond the cell.", "light": "Missed. All 16 energies were too low, by 0.45 eV on average (17%; DD-r²SCAN's missed by 12% and HISS's by 11%) and by up to 1.3 in ZnO, though changes over 0.2 eV within a host all had the right sign. Ten widths in GaN were within 11% on average, but their order was unreliable.", "cross_sections": "Missed badly. 30 of 44 got a value. The 16 that release under three times their relaxation energy were off by a median factor of 10, and by up to 10⁵. The other 14 were off by a median factor of about 6,000, and by up to 10¹⁰ or more, nearly all too low, as were all 7 at attractive centres.", "barriers": "Missed. The cross-sections' own had a value for only 11, which missed by 0.02 eV on average, or as much as their size. Of the 16 classical barriers on the curves, 8 were under 0.1 eV, and the rest were 0.12 to 2.3 eV. So a high barrier or a small cross-section here doesn't show that the real capture is slow."}, "known_error": "A random sample, of 69 levels of 25 defects, was repeated in HSE06 in a cell about twice as large, at one k-point. In gaps over 2 eV the levels moved by 0.3% of the gap on average, the relaxation energies by 1.5% of their mean and the barriers by 5% of theirs. In narrower gaps those were 1.3%, 7% and 27%, the last mostly in a few cases. Cross-sections typically moved under twofold, but at worst by over 10⁵ (in Ge). By the later, fuller set of those repeats, about one in nine distances between the minima, and one in seven Huang–Rhys factors, moved by 10% or more. Searching 26 crossings in all coordinates changed their barriers by about 20% of their mean, and lowered 5 by over 0.1 eV. In a small cell, VASP's HSE06 repeated 172 sums of the two relaxation energies to 0.3% of their mean in the wider gaps, and to 0.5% in the narrower. In one more it ended in another electronic state, and was 55% higher. A barrier that rests on an extended curve is rough. Searching 61 defects again, with three times the random moves, found a lower state at 7 of their 183 stable charges (4%).", "definitions": "Q is the mass-weighted distance along the straight line from the higher charge's minimum (x = 0) to the lower's (x = 1). A charge's relaxation energy is its energy at the other's structure above its own minimum. Its phonon energy is from the cell's curvature along Q about that minimum, and its Huang–Rhys factor counts the phonons in its relaxation. A barrier on the curves is the least classical energy at which the two states meet, with the carrier at its band's edge. Tunnelling or a crossing off the line can make a real activation energy far lower, and a repulsive centre's field adds to it. Marcus's is (released − λ)²/4λ, for the mean relaxation energy λ, where the two are within twofold. A capture is inverted if it releases more than the final charge's relaxation energy. Light's energies are vertical ones, between the level and that band's edge. They're given where they lie in the gap and both charges keep the carrier on the defect, and don't show that it glows. A width is at half height, for a Gaussian. It takes one vibration along the line for all those in the cell, and so is narrower than they would give wherever soft and stiff ones both take part. A cross-section is for direct capture by many phonons alone, into one final structure, and is the coefficient over √(3kT/m), with the density-of-states mass. It leaves out capture through excited or hydrogen-like states, other vibrations, Auger capture and light, so a real one can be far larger. The carrier is taken to be in its band, though many oxides trap holes by themselves. A host's atom between the sites, with an empty site beside it, has sometimes just swung aside by about 1 Å, with its bonds whole. A small v is a vacancy.", "notes_with_values_in_HSE06_unless_they_name_another_method": ["Some of these results are doubtful; see the notes after them."], "band_gap_eV": {"HSE06": 3.21, "DD-r²SCAN": 3.69, "HISS": 4.06, "r²SCAN": 2.36}, "level_above_valence_band_eV": {"HSE06": 0.31, "DD-r²SCAN": 0.29, "HISS": 0.58, "r²SCAN": -0.54}, "distance_between_the_minima_u½Å": {"HSE06": 5.31, "DD-r²SCAN": 5.34, "HISS": 5.53, "r²SCAN": 5.31}, "longest_move_of_an_atom_Å": {"HSE06": 0.78, "DD-r²SCAN": 0.77, "HISS": 0.8, "r²SCAN": 0.78}, "part_of_each_relaxation_energy_from_ions_beyond_the_cell_eV": 0.14, "states": [{"charge": 0, "net_spin_μB": 0, "structure_in_HSE06": "One Be lies on a 4-fold site of Ga, with 4 N at 1.71 to 1.75 Å. One Mg lies on a 4-fold site of Ga, with 3 N at 2.00 to 2.03 Å. Those two atoms are 3.16 Å apart. Of the host's other atoms, these have drawn together: N–N from 3.18 to 1.60 Å. Of the host's other atoms, these have drawn apart: Ga–N from 1.95 to 3.08 Å.", "relaxation_is_a_rough_one_from_an_extended_curve_in": "HISS and r²SCAN", "relaxation_energy_eV": {"HSE06": 0.69, "DD-r²SCAN": 0.59, "HISS": 1.5, "r²SCAN": 0.23}, "phonon_energy_meV": {"HSE06": 53, "DD-r²SCAN": 49, "HISS": 58, "r²SCAN": 45}, "Huang_Rhys_factor": {"HSE06": 12.0, "DD-r²SCAN": 11.0, "HISS": 25.0, "r²SCAN": 3.5}}, {"charge": -1, "net_spin_μB": 1, "structure_in_HSE06": "One Be lies on a 4-fold site of Ga, with 4 N at 1.79 to 1.83 Å. One Mg lies on a 4-fold site of Ga, with 4 N at 2.01 to 2.21 Å. Those two atoms are 3.22 Å apart.", "relaxation_is_a_rough_one_from_an_extended_curve_in": "HSE06 and r²SCAN", "relaxation_energy_eV": {"HSE06": 3.43, "DD-r²SCAN": 3.5, "HISS": 3.65, "r²SCAN": 3.46}, "phonon_energy_meV": {"HSE06": 54, "DD-r²SCAN": 55, "HISS": 57, "r²SCAN": 53}, "Huang_Rhys_factor": {"HSE06": 62.0, "DD-r²SCAN": 62.0, "HISS": 63.0, "r²SCAN": 64.0}}], "electron_capture": {"reaction": "Be_Ga–Mg_Ga(0) + e⁻ → Be_Ga–Mg_Ga(-1)", "centre": "neutral", "energy_released_eV": {"HSE06": 2.9, "DD-r²SCAN": 3.4, "HISS": 3.47, "r²SCAN": 2.91}, "barrier_rests_on_an_extended_curve_in": "HSE06, DD-r²SCAN and r²SCAN", "barrier_on_the_curves_eV": {"HSE06": 0.06, "DD-r²SCAN": 0.01, "HISS": 0.02, "r²SCAN": 0.04}, "no_cross_section": "No usable electron–phonon coupling was obtained."}, "hole_capture": {"reaction": "Be_Ga–Mg_Ga(-1) + h⁺ → Be_Ga–Mg_Ga(0)", "centre": "attractive", "energy_released_eV": {"HSE06": 0.31, "DD-r²SCAN": 0.29, "HISS": 0.58, "r²SCAN": -0.54}, "barrier_rests_on_an_extended_curve_in": "HSE06, DD-r²SCAN and r²SCAN", "barrier_on_the_curves_eV": {"r²SCAN": "0.6 to 0.9, by where the extension begins"}, "no_cross_section": "No usable electron–phonon coupling was obtained."}, "agreement_between_methods": {"the_level_lies": {"in the gap's lower half": "HSE06, DD-r²SCAN and HISS", "outside the gap": "r²SCAN"}, "the_lower_barrier_on_the_curves_is": {"the electron's": "HSE06, DD-r²SCAN and HISS"}, "the_electron's_capture_is": {"not inverted": "HSE06, DD-r²SCAN, HISS and r²SCAN"}, "the_hole's_capture_is": {"not inverted": "HSE06, DD-r²SCAN, HISS and r²SCAN"}, "range_of_λ_among_the_hybrids_as_percent_of_its_mean": 24}, "atoms_in_HSE06": {"orbital_that_takes_the_carrier": "By Löwdin's projections at x = 0.43 and one k-point, which can make like atoms differ, it has 37% on N4 (mostly p), 29% on N1 (mostly p) and 7% on Ga1 (mostly p), and 3% on the half of the atoms that is furthest from the defect.", "bonds_and_near_distances_that_change_most_Å_from_0_to_-1": ["N4–N1 1.603 → 2.789", "Ga1–N1 3.083 → 1.956", "N4–Mg1 2.655 → 2.214", "N1–Be1 1.708 → 1.829", "Ga1–N9 1.878 → 1.965", "Ga1–N8 1.875 → 1.956"], "columns": "atom | place at x = 0, in Å from the defect's middle | move to x = 1, in Å | moments at x = 0 and 1, in μB | Bader charges likewise", "nearest_atoms": ["Be1 | -0.72 -1.40 0.07 | -0.14 0.02 -0.09 | 0.00 0.01 | 1.70 1.72", "Mg1 | 0.72 1.40 -0.07 | 0.00 0.03 0.00 | 0.00 0.04 | 1.69 1.68", "N1 | -2.19 -1.42 -0.81 | -0.19 -0.74 0.14 | 0.00 0.09 | -1.27 -1.75", "N2 | 0.64 -2.19 -0.65 | -0.03 0.01 0.00 | 0.00 0.00 | -1.84 -1.81", "N3 | -0.85 -1.33 1.80 | -0.03 0.01 -0.02 | 0.00 0.00 | -1.83 -1.81", "N4 | -1.38 -0.04 -0.81 | 0.33 0.33 0.08 | 0.00 0.62 | -1.32 -1.49", "N5 | 2.36 0.47 -0.73 | 0.00 0.01 0.00 | 0.00 0.02 | -1.82 -1.81", "N6 | 0.69 1.44 1.95 | 0.01 0.00 0.01 | 0.00 0.02 | -1.81 -1.80", "N7 | 0.68 3.32 -0.72 | 0.00 0.03 -0.01 | 0.00 0.02 | -1.81 -1.81", "Ga1 | -2.45 -4.37 0.05 | 0.00 0.35 -0.12 | 0.00 0.01 | 1.61 1.68", "N8 | -2.47 -4.07 1.90 | -0.01 0.01 -0.01 | 0.00 0.00 | -1.67 -1.69", "N9 | -4.06 -4.96 -0.70 | 0.01 0.00 0.00 | 0.00 0.01 | -1.67 -1.69"]}, "curves_in_HSE06": {"columns": "x | Q in u½Å | the cell's energy in eV above its own minimum, of Be_Ga–Mg_Ga(0) | of Be_Ga–Mg_Ga(-1). Brackets mark a point that the curve leaves out, as one charge's electrons are changing their state there or before it, and a dash one that wasn't obtained.", "points": ["-0.37 | -1.95 | 2.687 | (6.203)", "-0.30 | -1.59 | 1.467 | (4.961)", "-0.22 | -1.16 | 0.626 | (4.074)", "-0.17 | -0.91 | 0.339 | (3.747)", "0.00 | 0.00 | 0.000 | (3.117)", "0.14 | 0.76 | 0.116 | 2.679", "0.29 | 1.52 | 0.347 | 2.081", "0.43 | 2.27 | 0.588 | 1.461", "0.57 | 3.03 | 0.763 | 0.921", "0.71 | 3.79 | 0.793 | 0.478", "0.86 | 4.55 | (0.669) | 0.145", "1.00 | 5.31 | (0.550) | 0.000", "1.15 | 6.09 | (0.748) | 0.252", "1.22 | 6.48 | (1.099) | 0.639", "1.31 | 6.94 | (1.874) | 1.457", "1.38 | 7.35 | (3.048) | 2.670"]}, "host_crystal": {"primitive_cell_Å": ["3.1839 0.0000 0.0000", "-1.5920 2.7574 0.0000", "0.0000 0.0000 5.1846"], "supercell_matrix": [[3, -1, 1], [-2, -3, 2], [1, -2, -2]], "nearest_image_Å": 12.6, "means_over_directions_in_r²SCAN": {"optical_permittivity": 5.43, "static_permittivity": 9.95, "mean_longitudinal_optical_phonon_meV": 91}, "masses_of_one_band_and_valley_in_HSE06": {"electron": {"density_of_states": 0.2, "harmonic_mean": 0.2}, "hole": {"density_of_states": 1.4, "harmonic_mean": 0.51}}}, "notes_on_the_results": {"notes_with_values_in_HSE06_unless_they_name_another_method": ["Be_Ga–Mg_Ga(0) is never the lowest charge (a negative U), by at least 0.07 eV: +1 and -1 are equal at 0.39 eV from the valence band's edge.", "In the search for starts Be_Ga–Mg_Ga(0) had another spin within 0.1 eV, so its spin is undecided.", "At the other charge's structure Be_Ga–Mg_Ga(0) has a lower electronic state than the one whose values are given: by 0.38 eV in HSE06 (net spin 2 μB) and 0.49 eV in DD-r²SCAN (net spin 2 μB).", "In HSE06 the relaxation energy of Be_Ga–Mg_Ga(0) is from a calculated point that the curves leave out, where the carrier has partly spread. The extended curve passes above it, at 1.13 eV, since the spreading lowers that point and the extension can overshoot, so the hole's barrier is rough.", "In HSE06, DD-r²SCAN and r²SCAN a curve has a hump between the minima, so the straight line is a poor path, and its barriers, phonon energies and cross-sections may be far off.", "In DD-r²SCAN the relaxation energy of Be_Ga–Mg_Ga(0) is from a calculated point that the curves leave out, where the carrier has partly spread. The extended curve passes above it, at 1.02 eV, since the spreading lowers that point and the extension can overshoot, so the hole's barrier is rough.", "In DD-r²SCAN the carrier changes its orbital on the defect between the minima. The curves keep to one orbital, so barriers beyond that change are less sure.", "In HISS the carrier moves to other atoms on the way to the conduction band, and the curves follow it. Its first orbital might give a lower barrier.", "In HISS an atom moves by over 0.6 Å, so one straight vibration describes the change only roughly.", "In r²SCAN the level lies outside the gap, so one of the two charges would give up its carrier to a band."]}, "run_times": ["HSE06 relaxation and search for lower electronic states in our DFT code, 3 runs (156 atoms): 25 to 35 s each on one H100.", "HSE06 in our DFT code: both charges' relaxations, the points of both curves, and the searches for lower electronic states (156 atoms): 306 s on one H100.", "HSE06 relaxation of the perfect supercell, and band edges in the primitive cell, in our DFT code (156 atoms): 19 s on one H200.", "HSE06 electron–phonon couplings with the band edges in our DFT code (156 atoms): 52 s on one H100.", "DD-r²SCAN in our DFT code: both charges' relaxations, the points of both curves, and the searches for lower electronic states (156 atoms): 302 s on one H100.", "DD-r²SCAN relaxation of the perfect supercell, and band edges in the primitive cell, in our DFT code (156 atoms): 17 s on one H200.", "HISS in our DFT code: both charges' relaxations, the points of both curves, and the searches for lower electronic states (156 atoms): 361 s on one H100.", "HISS relaxation of the perfect supercell, and band edges in the primitive cell, in our DFT code (156 atoms): 28 s on one H200.", "r²SCAN in our DFT code: both charges' relaxations, the points of both curves, and the searches for lower electronic states (156 atoms): 1,086 s on 32 vCPUs (AMD EPYC 9755).", "r²SCAN relaxation of the perfect supercell, and band edges in the primitive cell, in our DFT code (156 atoms): 12 s on one H200."]}